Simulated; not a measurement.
{"formula": "LaY2ScIn4", "space_group": "R-3m", "property": "Bader charges", "method": {"name": "r²SCAN, with Bader's analysis of the density", "program": "our DFT code", "known_error": "In our tests on over 100 crystals, our DFT code's and VASP's mean charges of an element differed by 0.01 e in the median, and by about 0.3 e at most, in perchlorates, where our DFT code's match a calculation with all the electrons."}, "notes": ["Sites are numbered by element in the order of the structure's list, and are given only where an element's atoms differ by 0.05 e or more.", "A Bader charge is not an oxidation state: in a salt it's usually smaller, and in an alloy it also counts how the atoms share the space.", "Our own script averages the atoms' charges, and gives any maximum of the density on a bond between two like atoms of a non-metal or metalloid to those atoms.", "Electrons between the atoms, as in an electride, count as an atom's unless the density has a maximum there."], "structure": {"cell": {"a": 5.307, "c": 26.259}, "sites": [["La", "3a", 0, 0, 0], ["Y", "6c", 0, 0, 0.2487], ["Sc", "3b", 0, 0, 0.5], ["In", "6c", 0, 0, 0.1289], ["In", "6c", 0, 0, 0.3799]], "relaxed_in": "r²SCAN", "starting_structure": "a calculated one from the Alexandria database"}, "values": {"mean_charges_e": {"La": 1.1, "Y": 1.42, "Sc": 1.33, "In": -1.32}, "charges_of_unlike_sites_e": {"In1": -1.27, "In2": -1.37}, "mean_basin_volumes_Å3": {"La": 25.0, "Y": 18.6, "Sc": 15.0, "In": 34.1}}, "ground_state": {"method": "r²SCAN", "program": "our DFT code", "energy_above_hull_meV_per_atom": 67, "magnetic_order": "none"}, "run_times": {"this_property": ["Our DFT code, r²SCAN single point with Bader charges (8 atoms, 500 k-points): 20 s on 4 vCPUs (AMD EPYC)."]}}